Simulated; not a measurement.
{"material": "amorphous Al₂O₃", "defect": "Si in place of O", "method": "These results are calculated by density functional theory, in the hybrid HSE06 unless a key names another functional. The film is modelled by 6 periodic cells, with no surface, which were chosen from 8 for a low energy and a wide gap. First the learned potential PET-MAD-S 1.6 quenched them from the melt at about 60 K/ps, with springs to keep hot anions from pairing. r²SCAN then aged each by keeping whichever of over 100 local disturbances lowered it, and r²SCAN+rVV10 relaxed it to zero stress. Plain r²SCAN then relaxed its atoms once more. Each site is a random O atom of a cell. The film only relaxes about the defect, and isn't melted or annealed with it, so an impurity that was there during growth may be bonded otherwise. Our plane-wave PAW DFT code relaxed each charge at fixed volume and spin, first in r²SCAN (500 eV) from distorted starts and from the neighbouring charges' structures, and then in HSE06 (450 eV) from the best of those, at the k-point (¼, ¼, ¼), with Γ too for the band edges. Spin–orbit coupling and zero-point motion are left out. Charged cells have Kumagai and Oba's correction, and vertical levels that of Gake et al., both in our own code, with the film's dielectric constants from perturbation theory in r²SCAN, at Γ in one to three of its cells.", "known_error": "In our tests, mostly on vacancies, H and main-group guests in oxides and nitrides, a site's thermodynamic level in HSE06 moved by 0.05 eV in VASP at the same structures (root mean square), by 0.2 in a cell four times as large, and by 0.2 with 60% more starts, which moved a mean of six sites by 0.1. Most hardly moved, and a few by 1 eV or more. Those starts moved HSE06's vertical levels by 0.4 eV, and formation energies in both HSE06 and r²SCAN by 0.2, apart from two sites in Si₃N₄. Where we compared them, HSE06's gaps of such cells lay from about 1.5 eV under measured ones (SiO₂ and AlN) to about 1 over (Nb₂O₅), so whether a level near an edge is in a real film's gap isn't settled.", "check_against_measurements": "In HSE06, eleven vertical levels in amorphous oxides were 0.9 eV from measured absorption, photoemission and detrapping energies (root mean square), which misses our bar of 0.6, though an absorption also has the attraction that these leave out. The error in a change was 1.2 eV, against 2.1 for predicting none. HSE06's thermodynamic levels in two silicate glasses failed against redox potentials in melts: under 80% of pairs were in order, and changes were worse than predicting none. A melt compensates each charge and these cells don't, and the errors follow the defect's charge, by about 1 eV for each unit.", "definitions": "A level is the Fermi level at which two relaxed charges are equal in energy, whatever barrier lies between them. A vertical level keeps the atoms of its first charge, and has no attraction between electron and hole. Each method's edges are its own highest filled and lowest empty levels of the same cell with nothing added. They can be tail states, and they and the film's own traps can lie on the miscoordinated atoms that a fast quench leaves. U is the level at which a charge gains an electron less that at which it loses one. It is given only at sites where every carrier is on or beside the defect, so its mean needn't be the difference of the mean levels. A carrier counts as spread if under about half of it lies in a sphere of 15 atoms' volume. So small a cell can't hold a shallow, hydrogen-like state. A state with no unpaired electron is spin-restricted. Each method has its own state of each charge, which is the lowest that it found, except that one with a spread carrier has to be 0.7 eV lower to count, and one with a carrier trapped elsewhere 0.5 eV. Charges that weren't tried can be lower, as the film itself can trap further carriers. A bond is any contact within 0.45 Å of the covalent radii's sum that no third atom bridges at over 80°. Formation energies have the Fermi level at the method's own valence edge, and exchange atoms with Si and O₂ molecules. They leave out what the glass itself gained, where undoing the defect shows a gain. An atom's spin or share is that in its Voronoi cell.", "charges_tried": ["+2", "+1", "0", "−1", "−2"], "site": "5 of 6", "place_angstrom": [6.44, 8.82, 8.99], "bonds_of_the_O_that_was_there_in_r2scan": "Al at 1.75, Al at 1.78, Al at 1.91 Å", "the_host_cells_atoms_by_number_of_bonds_in_r2scan": {"Al": {"4": 24, "5": 18, "6": 2}, "O": {"2": 4, "3": 58, "4": 4}}, "structure_before_relaxing_made_from_the_r2scan_host": {"lattice_angstrom": [[10.76, 0.053, -0.124], [0.053, 10.451, 0.085], [-0.123, 0.085, 10.452]], "positions_angstrom": {"Al1": [5.57, 2.21, 2.63], "Al2": [6.56, 7.58, 10.44], "Al3": [8.26, 2.24, 7.97], "Al4": [1.29, 0.27, 4.81], "Al5": [3.82, 8.8, 1.04], "Al6": [1.55, 2.89, 6.32], "Al7": [9.18, 9.46, 0.87], "Al8": [4.74, 8.93, 8.48], "Al9": [1.46, 7.59, 5.53], "Al10": [5.71, 5.03, 8.74], "Al11": [4.79, 2.95, 6.31], "Al12": [0.52, 2.79, 3.82], "Al13": [7.01, 4.79, 1.19], "Al14": [9.42, 7.19, 7.05], "Al15": [5.37, 8.27, 4.06], "Al16": [2.75, 3.85, 2.06], "Al17": [10.48, 10.25, 8.64], "Al18": [10.44, 5.08, 5.86], "Al19": [2.83, 6.94, 2.74], "Al20": [4.54, 10.47, 5.92], "Al21": [7.46, 10.22, 8.78], "Al22": [10.41, 4.63, 1.31], "Al23": [8.62, 9.51, 6.16], "Al24": [3.4, 6.16, 10.21], "Al25": [3.14, 4.82, 4.74], "Al26": [3.12, 3.59, 9.37], "Al27": [5.78, 2.25, 10.0], "Al28": [2.93, 1.21, 8.31], "Al29": [8.92, 5.18, 9.27], "Al30": [6.13, 7.31, 6.44], "Al31": [8.54, 0.95, 3.16], "Al32": [6.01, 5.14, 3.85], "Al33": [3.06, 6.56, 7.48], "Al34": [6.32, 10.14, 1.97], "Al35": [1.05, 0.19, 1.58], "Al36": [1.97, 8.87, 8.66], "Al37": [7.49, 4.44, 6.65], "Al38": [0.41, 7.01, 9.93], "Al39": [7.26, 1.35, 5.45], "Al40": [3.32, 0.72, 3.01], "Al41": [8.61, 3.69, 3.66], "Al42": [7.81, 7.52, 2.64], "Al43": [0.09, 2.44, 9.64], "Al44": [0.0, 8.19, 3.4], "O45": [5.49, 1.46, 5.67], "O46": [1.37, 1.04, 3.14], "O47": [6.76, 8.82, 3.2], "O48": [6.01, 1.39, 1.1], "O49": [0.59, 1.65, 5.54], "O50": [2.71, 6.13, 5.79], "O51": [1.42, 7.17, 3.69], "O52": [3.29, 5.27, 3.04], "O53": [8.05, 2.66, 6.27], "O54": [7.42, 4.56, 4.71], "O55": [8.45, 0.11, 4.7], "O56": [7.04, 1.45, 9.08], "O57": [8.14, 3.91, 8.41], "O58": [0.55, 8.76, 9.71], "O59": [2.18, 8.19, 7.05], "O60": [5.66, 6.67, 4.78], "O61": [8.12, 8.06, 0.96], "O62": [2.06, 6.72, 9.09], "O63": [5.58, 8.93, 0.88], "O64": [3.78, 5.03, 8.49], "O65": [10.69, 9.37, 1.88], "O66": [9.83, 6.63, 8.74], "O67": [9.94, 9.14, 7.24], "O68": [5.09, 0.41, 3.1], "O69": [5.96, 3.98, 10.24], "O70": [1.73, 2.61, 9.02], "O71": [7.2, 2.04, 3.66], "O72": [0.63, 9.15, 4.82], "O73": [3.06, 0.19, 4.79], "O74": [4.6, 7.49, 7.51], "O75": [3.69, 2.42, 2.53], "O76": [8.96, 9.92, 9.63], "O77": [0.31, 1.04, 0.32], "O78": [3.44, 9.02, 9.66], "O79": [9.87, 1.58, 8.32], "O80": [6.56, 5.89, 7.41], "O81": [1.49, 0.12, 8.21], "O82": [6.68, 6.2, 2.35], "O83": [2.82, 10.17, 1.64], "O84": [3.09, 4.43, 0.42], "O85": [3.17, 2.38, 6.88], "O86": [5.46, 9.03, 5.64], "O87": [3.96, 8.22, 3.06], "O88": [7.87, 7.94, 6.38], "O89": [8.11, 0.08, 1.75], "O90": [8.69, 4.37, 1.95], "O91": [10.12, 4.03, 10.1], "O92": [0.2, 6.18, 1.0], "O93": [7.58, 5.92, 10.23], "O94": [5.14, 6.53, 10.01], "O95": [4.21, 10.43, 7.67], "O96": [2.98, 7.2, 1.03], "O97": [8.94, 5.47, 6.64], "O98": [10.19, 4.22, 4.36], "O99": [4.72, 4.14, 5.0], "O100": [0.75, 4.2, 7.04], "O101": [7.59, 0.22, 7.0], "O102": [0.03, 6.78, 6.06], "O103": [9.26, 7.51, 3.5], "O104": [5.93, 3.94, 2.46], "O105": [5.82, 3.59, 7.51], "O106": [4.11, 2.1, 9.4], "O107": [0.99, 3.67, 2.22], "O108": [2.01, 3.51, 4.68], "O109": [9.7, 2.19, 3.15], "Si110": [6.44, 8.82, 8.99]}}, "gap_in_hse06_ev": 5.31, "gap_in_r2scan_ev": 4.22, "levels": [{"charges": "+2/+1", "above_valence_edge_in_hse06_ev": 3.99, "below_conduction_edge_in_hse06_ev": 1.32, "above_valence_edge_in_r2scan_ev": 2.97}, {"charges": "+1/0", "above_valence_edge_in_hse06_ev": 3.62, "below_conduction_edge_in_hse06_ev": 1.69, "above_valence_edge_in_r2scan_ev": 2.87}, {"charges": "0/−1", "above_valence_edge_in_hse06_ev": 4.86, "below_conduction_edge_in_hse06_ev": 0.45, "above_valence_edge_in_r2scan_ev": 3.86}, {"charges": "−1/−2", "above_valence_edge_in_hse06_ev": 4.29, "below_conduction_edge_in_hse06_ev": 1.02, "above_valence_edge_in_r2scan_ev": 3.48}, {"charges": "+2/0", "above_valence_edge_in_hse06_ev": 3.8, "below_conduction_edge_in_hse06_ev": 1.51, "above_valence_edge_in_r2scan_ev": 2.92}, {"charges": "0/−2", "above_valence_edge_in_hse06_ev": 4.58, "below_conduction_edge_in_hse06_ev": 0.73, "above_valence_edge_in_r2scan_ev": 3.67}], "vertical_levels": [{"from_charge": "+1", "to_charge": "+2", "above_valence_edge_in_hse06_ev": 2.05, "below_conduction_edge_in_hse06_ev": 3.26}, {"from_charge": "+1", "to_charge": "0", "above_valence_edge_in_hse06_ev": 5.54, "below_conduction_edge_in_hse06_ev": -0.23, "notes_on_hse06": ["Here it lies within the conduction band."]}, {"from_charge": "0", "to_charge": "+1", "above_valence_edge_in_hse06_ev": 1.09, "below_conduction_edge_in_hse06_ev": 4.22}, {"from_charge": "0", "to_charge": "−1", "above_valence_edge_in_hse06_ev": 6.14, "below_conduction_edge_in_hse06_ev": -0.83, "notes_on_hse06": ["Here it lies within the conduction band."]}, {"from_charge": "−1", "to_charge": "0", "above_valence_edge_in_hse06_ev": 2.5, "below_conduction_edge_in_hse06_ev": 2.81}, {"from_charge": "−1", "to_charge": "−2", "above_valence_edge_in_hse06_ev": 5.67, "below_conduction_edge_in_hse06_ev": -0.36, "notes_on_hse06": ["Here it lies within the conduction band."]}, {"from_charge": "−2", "to_charge": "−1", "above_valence_edge_in_hse06_ev": 2.96, "below_conduction_edge_in_hse06_ev": 2.35}], "u_by_charge_in_hse06_ev": {"+1": -0.37, "0": 1.24, "−1": -0.57}, "states_in_hse06": [{"charge": "+2", "unpaired_electrons": 0, "carriers": "on or beside the defect", "lowest_of_the_charges_tried_at_fermi_levels": "below 3.80 eV", "formation_energy_in_r2scan_ev": 3.62, "correction_included_in_hse06_ev": 0.68, "bonds_of_the_added_Si": "O at 1.86, O at 1.92, O at 1.97, Al at 2.33, Al at 2.39 Å", "new_bonds_between_anions": ["O63–Si110 at 1.97 Å", "O74–Si110 at 1.86 Å", "O78–Si110 at 1.92 Å"], "other_minima": [{"uncorrected_energy_over_this_in_hse06_ev": 0.09, "unpaired_electrons": 0}], "unpaired_electrons_tried_in_either_method": [0, 2], "starts": {"HSE06": 2, "r²SCAN": 14}, "largest_force_ev_per_angstrom": 0.048, "relaxed_positions_of_atoms_that_moved_over_0.15_angstrom": {"Al2": [6.63, 7.08, 10.65], "Al5": [3.58, 8.92, 0.65], "Al7": [9.03, 9.43, 0.88], "Al8": [4.22, 8.93, 7.05], "Al9": [1.87, 7.66, 5.23], "Al10": [6.19, 4.86, 8.97], "Al11": [4.81, 3.09, 6.59], "Al13": [7.03, 4.63, 1.35], "Al14": [9.67, 7.34, 7.11], "Al15": [5.13, 8.15, 4.14], "Al17": [10.55, 10.31, 8.83], "Al18": [10.61, 5.31, 5.6], "Al19": [2.63, 6.86, 2.63], "Al20": [4.56, 10.87, 5.47], "Al21": [7.31, 10.35, 8.87], "Al23": [8.71, 9.64, 6.31], "Al24": [3.36, 6.04, 9.92], "Al26": [3.08, 3.49, 9.24], "Al29": [9.08, 5.13, 9.26], "Al30": [6.5, 7.14, 6.57], "Al32": [5.99, 5.02, 4.18], "Al33": [2.0, 5.81, 7.35], "Al34": [6.14, 10.22, 2.0], "Al36": [1.98, 8.74, 8.51], "Al37": [7.9, 4.52, 6.53], "Al40": [3.19, 0.81, 2.9], "Al42": [7.66, 7.57, 2.66], "Al44": [-0.15, 8.16, 3.44], "O45": [5.59, 1.74, 5.72], "O46": [1.26, 1.06, 3.04], "O47": [6.35, 8.72, 3.05], "O51": [1.14, 6.97, 3.57], "O54": [7.58, 4.6, 4.71], "O56": [7.13, 1.59, 9.19], "O57": [8.27, 3.96, 8.28], "O58": [0.67, 8.81, 9.83], "O59": [2.59, 8.35, 6.83], "O60": [5.88, 6.71, 4.87], "O62": [1.85, 6.84, 8.93], "O63": [5.24, 9.35, 0.75], "O64": [3.23, 4.99, 8.32], "O65": [10.53, 9.37, 1.91], "O67": [10.1, 9.19, 7.31], "O68": [5.0, 0.55, 3.29], "O69": [6.16, 3.81, 10.5], "O70": [1.62, 2.61, 8.8], "O72": [0.74, 9.12, 4.71], "O73": [2.94, 0.41, 4.65], "O74": [5.45, 7.95, 7.76], "O77": [0.32, 0.9, 0.17], "O78": [3.7, 8.86, 9.31], "O80": [6.64, 5.57, 7.29], "O82": [6.64, 6.28, 1.95], "O84": [3.01, 4.38, 0.29], "O86": [5.13, 9.2, 5.53], "O87": [3.44, 7.92, 3.78], "O88": [8.03, 8.02, 6.54], "O89": [7.95, -0.02, 1.84], "O93": [7.62, 5.69, 10.08], "O94": [5.12, 6.06, 9.87], "O95": [4.09, 10.64, 7.26], "O97": [9.18, 5.7, 6.47], "O99": [4.74, 4.23, 5.2], "O100": [0.9, 4.43, 6.9], "O101": [7.67, 0.36, 7.08], "O102": [0.49, 6.87, 6.3], "O103": [9.05, 7.63, 3.66], "O104": [5.93, 4.02, 2.7], "O105": [5.49, 3.43, 8.13], "O106": [3.94, 1.92, 9.51], "Si110": [5.61, 8.76, 9.42]}}, {"charge": "+1", "unpaired_electrons": 1, "carriers": "on or beside the defect", "formation_energy_in_r2scan_ev": 6.59, "correction_included_in_hse06_ev": 0.18, "bonds_of_the_added_Si": "O at 1.72, Al at 2.27, Al at 2.29 Å", "new_bonds_between_anions": ["O74–Si110 at 1.72 Å"], "atoms_with_most_spin": [{"atom": "Si110", "spin": 0.58}], "unpaired_electrons_tried_in_either_method": [1, 3], "starts": {"HSE06": 1, "r²SCAN": 13}, "largest_force_ev_per_angstrom": 0.016, "relaxed_positions_of_atoms_that_moved_over_0.15_angstrom": {"Al2": [6.39, 7.23, 10.91], "Al5": [3.72, 8.83, 0.55], "Al7": [9.01, 9.4, 0.95], "Al8": [4.16, 8.92, 7.43], "Al9": [1.92, 7.69, 5.23], "Al10": [6.11, 4.93, 9.05], "Al11": [4.8, 3.15, 6.54], "Al13": [7.04, 4.61, 1.32], "Al14": [9.61, 7.33, 7.11], "Al15": [5.12, 8.25, 4.26], "Al16": [2.79, 3.85, 1.87], "Al17": [10.51, 10.4, 8.92], "Al18": [10.61, 5.35, 5.56], "Al19": [2.69, 6.89, 2.63], "Al20": [4.49, 10.85, 5.71], "Al21": [7.41, 10.41, 8.82], "Al23": [8.71, 9.62, 6.3], "Al24": [3.27, 6.1, 9.93], "Al26": [3.28, 3.56, 9.08], "Al27": [5.62, 2.15, 10.01], "Al30": [6.5, 7.07, 6.44], "Al33": [1.93, 5.91, 7.32], "Al34": [6.17, 10.05, 2.06], "Al35": [1.01, 0.06, 1.48], "Al36": [1.81, 8.75, 8.53], "Al37": [7.87, 4.56, 6.5], "Al38": [0.24, 7.13, 10.03], "Al42": [7.7, 7.53, 2.85], "O45": [5.59, 1.72, 5.8], "O46": [1.32, 1.01, 3.0], "O47": [6.51, 8.75, 3.33], "O48": [5.89, 1.23, 1.12], "O51": [1.2, 6.97, 3.55], "O54": [7.56, 4.65, 4.65], "O56": [7.01, 1.63, 9.06], "O58": [0.54, 8.85, 9.88], "O59": [2.55, 8.33, 6.88], "O60": [5.82, 6.7, 4.83], "O61": [8.07, 7.96, 1.16], "O62": [1.66, 6.86, 8.94], "O63": [5.38, 8.78, 1.06], "O64": [3.19, 5.17, 8.31], "O67": [10.03, 9.16, 7.37], "O68": [5.03, 0.46, 3.25], "O69": [6.09, 3.76, 10.5], "O70": [1.69, 2.69, 8.77], "O72": [0.79, 9.13, 4.71], "O73": [2.99, 0.45, 4.67], "O74": [5.46, 7.78, 7.7], "O76": [8.91, 10.07, 9.77], "O77": [0.43, 0.96, 0.15], "O78": [3.45, 8.87, 9.25], "O80": [6.6, 5.55, 7.27], "O82": [6.61, 6.22, 2.21], "O84": [3.06, 4.36, 0.22], "O86": [5.05, 9.19, 5.72], "O87": [3.46, 7.97, 3.8], "O88": [8.02, 8.0, 6.34], "O89": [7.96, -0.02, 1.89], "O93": [7.52, 5.67, 10.27], "O94": [5.05, 6.16, 10.03], "O95": [4.03, 10.65, 7.42], "O97": [9.17, 5.69, 6.44], "O99": [4.78, 4.24, 5.12], "O100": [0.9, 4.46, 6.86], "O101": [7.77, 0.46, 7.05], "O102": [0.47, 6.9, 6.3], "O103": [9.17, 7.55, 3.71], "O104": [5.95, 3.91, 2.62], "O105": [5.17, 3.61, 8.19], "O106": [3.91, 1.89, 9.54], "Si110": [6.58, 8.31, 8.89]}}, {"charge": "0", "unpaired_electrons": 0, "carriers": "on or beside the defect", "lowest_of_the_charges_tried_at_fermi_levels": "above 3.80 eV and below 4.58 eV", "formation_energy_in_r2scan_ev": 9.46, "bonds_of_the_added_Si": "O at 1.76, Al at 2.25, Al at 2.29, Al at 2.31 Å", "new_bonds_between_anions": ["O63–Si110 at 1.77 Å"], "unpaired_electrons_tried_in_either_method": [0, 2], "starts": {"HSE06": 1, "r²SCAN": 22}, "largest_force_ev_per_angstrom": 0.025, "relaxed_positions_of_atoms_that_moved_over_0.15_angstrom": {"Al2": [6.88, 7.04, 10.7], "Al3": [8.39, 2.28, 7.84], "Al5": [3.58, 8.94, 0.75], "Al8": [4.55, 8.96, 8.18], "Al13": [7.08, 4.58, 1.21], "Al20": [4.56, 10.53, 5.78], "Al21": [7.59, 10.56, 9.05], "Al23": [8.54, 9.59, 6.33], "Al29": [9.1, 5.08, 9.22], "Al36": [1.85, 8.88, 8.5], "O47": [6.54, 8.73, 2.98], "O51": [1.26, 7.09, 3.63], "O53": [8.16, 2.7, 6.13], "O55": [8.3, 0.07, 4.78], "O56": [7.31, 1.79, 9.21], "O57": [8.37, 3.97, 8.19], "O60": [5.83, 6.67, 4.73], "O61": [8.47, 7.83, 1.11], "O63": [5.26, 9.41, 0.77], "O74": [4.59, 7.39, 7.39], "O76": [9.1, 10.01, 9.74], "O78": [3.29, 9.04, 9.46], "O82": [6.76, 6.23, 2.03], "O87": [3.73, 8.16, 3.48], "O88": [7.81, 8.04, 6.62], "O90": [8.72, 4.23, 2.01], "O93": [7.82, 5.61, 10.28], "O94": [5.21, 6.28, 10.04], "O95": [4.01, 10.46, 7.44], "O97": [8.91, 5.63, 6.43], "O101": [7.68, 0.41, 7.18], "O103": [9.12, 7.71, 3.77], "Si110": [6.13, 9.04, 9.84]}}, {"charge": "−1", "unpaired_electrons": 1, "carriers": "on or beside the defect", "formation_energy_in_r2scan_ev": 13.32, "correction_included_in_hse06_ev": 0.16, "bonds_of_the_added_Si": "Al at 2.21, Al at 2.29, Al at 2.32, Al at 2.64 Å", "atoms_with_most_spin": [{"atom": "Si110", "spin": 0.48}, {"atom": "O88", "spin": 0.13, "from_the_added_atom_angstrom": 2.7, "bonds": "Al at 1.75, Al at 1.86, Al at 1.93 Å"}], "unpaired_electrons_tried_in_either_method": [1], "starts": {"HSE06": 1, "r²SCAN": 15}, "largest_force_ev_per_angstrom": 0.017, "relaxed_positions_of_atoms_that_moved_over_0.15_angstrom": {"Al2": [6.62, 7.27, 10.75], "Al3": [8.36, 2.31, 7.85], "Al8": [4.7, 8.91, 8.32], "Al21": [7.66, 10.49, 8.91], "Al23": [8.56, 9.61, 6.27], "O53": [8.12, 2.8, 6.14], "O56": [7.22, 1.69, 9.15], "O57": [8.24, 3.99, 8.29], "O61": [8.24, 7.99, 1.08], "O74": [4.43, 7.39, 7.42], "O76": [9.17, 10.21, 9.82], "O77": [0.52, 1.17, 0.35], "O82": [6.69, 6.25, 2.18], "O93": [7.7, 5.74, 10.36], "O94": [5.13, 6.33, 10.11], "O95": [4.06, 10.42, 7.56], "O97": [8.9, 5.58, 6.52], "O101": [7.78, 0.53, 7.07], "Si110": [6.89, 8.42, 8.75]}}, {"charge": "−2", "unpaired_electrons": 0, "lowest_of_the_charges_tried_at_fermi_levels": "above 4.58 eV", "formation_energy_in_r2scan_ev": 16.8, "correction_included_in_hse06_ev": 0.76, "bonds_of_the_added_Si": "Al at 2.21, Al at 2.29, Al at 2.30, Al at 2.44 Å", "unpaired_electrons_tried_in_either_method": [0], "starts": {"HSE06": 1, "r²SCAN": 10}, "largest_force_ev_per_angstrom": 0.018, "relaxed_positions_of_atoms_that_moved_over_0.15_angstrom": {"Al2": [6.58, 7.4, 10.6], "Al21": [7.58, 10.41, 8.88], "Al23": [8.44, 9.56, 6.27], "Al27": [5.74, 2.29, 9.86], "Al37": [7.59, 4.57, 6.52], "O53": [7.97, 2.82, 6.19], "O56": [7.2, 1.62, 9.19], "O57": [8.14, 4.0, 8.29], "O70": [1.68, 2.68, 8.86], "O74": [4.43, 7.4, 7.47], "O76": [9.13, 10.19, 9.79], "O77": [0.5, 1.23, 0.38], "O80": [6.35, 5.65, 7.23], "O88": [7.95, 7.91, 5.95], "O93": [7.67, 5.79, 10.36], "O94": [5.12, 6.35, 10.12], "O101": [7.73, 0.54, 7.05], "O105": [5.58, 3.3, 7.91], "O106": [3.97, 2.0, 9.51], "Si110": [7.01, 8.31, 8.55]}}]}